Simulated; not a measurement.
{"formula": "CeGe2O6", "space_group": "C2/c", "property": "orbital make-up of the electronic states", "method": {"name": "r²SCAN, with Löwdin's projections of the states", "program": "our DFT code", "known_error": "In our tests on 61 crystals, our DFT code and VASP agreed within 0.05 eV on a centre and 1 point on a share nine times in ten, but another choice of orbitals often changes a share by 10 to 60% of itself, and typically moves a centre by 0.1 eV, or by 0.3 for an early metal's d and 0.7 for a metal's p."}, "notes": ["Our DFT code projects the states on free atoms' orbitals, made orthogonal by Löwdin's method, and our own script averages over energy, so counts and shares are approximate.", "A shell's centre is the mean energy of the middle 80% of its filled states, over all its element's atoms, and its marks are the means around their 10% and 90% points. Its count includes its share of the bonds, so a formally empty shell has one too.", "What a shell has below the lowest energy that is counted, as in the 2s bands of N, O and F, is left out, so its count can be short.", "Energies are from the valence-band top, and states are counted down to −12 eV, or −17 for Ge 4s. A shell may have gaps between its marks, so its centre is a mean and needn't be a level. Weight in a distant band can pull a mark far out, and the centre too.", "The shares of the highest filled and the lowest empty state are means over any states that are degenerate with them. Those within 0.3 eV can differ, since a flatter band nearby can outweigh that state.", "The rest of the states lies in shells that aren't named, such as most elements' outer s, or in no orbital, as between the atoms. Most metals' empty p shells aren't projected on, so their neighbours' counts and shares take in part of that weight.", "The d shell of Ce is wide enough to take in part of the neighbours' states, so its weight in the filled states can be too high.", "These states are calculated without spin–orbit coupling, which would split Ce 4f.", "The remaining notes are on the crystal's structure and ground state.", "The gap in r²SCAN is typically 20 to 30% too narrow, by our tests."], "values": {"filled_shells": {"Ce 5d": {"electrons_per_atom": 1.4, "centre_eV": -2.43, "lower_mark_eV": -4.5, "upper_mark_eV": -0.8}, "Ce 4f": {"electrons_per_atom": 0.9, "centre_eV": -1.07, "lower_mark_eV": -3.0, "upper_mark_eV": -0.3}, "Ge 4s": {"electrons_per_atom": 0.5, "centre_eV": -6.75, "lower_mark_eV": -10.3, "upper_mark_eV": -4.8}, "Ge 4p": {"electrons_per_atom": 0.9, "centre_eV": -3.48, "lower_mark_eV": -5.1, "upper_mark_eV": -1.6}, "O 2p": {"electrons_per_atom": 4.9, "centre_eV": -1.71, "lower_mark_eV": -4.8, "upper_mark_eV": -0.3}}, "shares_within_0.3_eV_of_the_valence_band_top_percent": {"O 2p": 94, "Ce 4f": 2, "Ce 5d": 1, "the rest": 3}, "shares_within_0.3_eV_of_the_conduction_band_bottom_percent": {"Ce 4f": 97, "O 2p": 2, "Ce 5d": 1}, "shares_of_the_highest_filled_state_percent": {"O 2p": 95, "Ce 4f": 2, "the rest": 3}, "shares_of_the_lowest_empty_state_percent": {"Ce 4f": 99, "O 2p": 1}}, "structure": {"cell": {"a": 10.496, "b": 9.821, "c": 5.689, "beta": 108.33}, "sites": [["Ce", "4e", 0, 0.124, 0.25], ["Ge", "8f", 0.2007, 0.4235, 0.2384], ["O", "8f", 0.1229, 0.0579, 0.6447], ["O", "8f", 0.1339, 0.4859, 0.4639], ["O", "8f", 0.1501, 0.2544, 0.1993]], "relaxed_in": "r²SCAN", "starting_structure": "a calculated one from the Alexandria database"}, "ground_state": {"method": "r²SCAN", "program": "our DFT code", "energy_above_hull_meV_per_atom": 112, "magnetic_order": "none"}, "run_times": {"this_property": ["Our DFT code, r²SCAN single point with density of states (18 atoms, 80 k-points, 640-point k-mesh for the density of states): 58 s on 16 vCPUs (Intel Xeon)."]}}